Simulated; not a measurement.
{"title": "On fluorinated α-Al₂O₃(0001), with 15.3 F per nm², Si(CH₃)₃(NMe₂) hands one NMe₂ to one Al atom, and leaves with one of the surface's halogen atoms", "sort": "barrier of a ligand exchange", "process": "A model of a step in thermal atomic layer etching. Materials and reagents are varied systematically, so this pair needn't be a known or workable etch.", "equation": "F* + Si(CH₃)₃(NMe₂) → NMe₂* + SiF(CH₃)₃", "notation": "A star marks what is bound to the surface. Each gas is the one written molecule, though some would condense or form dimers, as those of Al and Ga do strongly. NMe₂ is dimethylamide.", "surface": "fluorinated α-Al₂O₃(0001), with 15.3 F per nm². The reacting atom is one of the top Al atoms, chosen for its bonds to F. It starts with 3 O and 3 F as neighbours, of which no F is terminal. Only paths that hand the ligand to that atom were searched.", "series": [{"series": "On fluorides and fluorinated surfaces, Si(CH₃)₃(NMe₂) hands one NMe₂ to a metal atom, and leaves with one of the surface's halogen atoms", "what_changes": "the surface", "here": "fluorinated α-Al₂O₃(0001), with 15.3 F per nm²"}, {"series": "On surfaces of Al₂O₃ that end in a halide, Si(CH₃)₃(NMe₂) hands one NMe₂ to a metal atom, and leaves with one of the surface's halogen atoms", "what_changes": "the face or the site", "here": "fluorinated α-Al₂O₃(0001), with 15.3 F per nm²"}, {"series": "On fluorinated α-Al₂O₃(0001), with 15.3 F per nm², a reagent hands one NMe₂ to one Al atom, and leaves with one of the surface's halogen atoms", "what_changes": "the reagent", "here": "Si(CH₃)₃(NMe₂)"}, {"series": "On fluorinated α-Al₂O₃(0001), with 15.3 F per nm², Si(CH₃)₃L hands one L to one Al atom, and leaves with one of the surface's halogen atoms", "what_changes": "the ligand L", "here": "NMe₂"}], "method": {"slab": "The slab was cut from the bulk crystal, with 4 Al–O₃–Al layers, of which the lowest is held. Each outer Al and its three O were replaced by three F. Its back has the same ending, which is held too. For this record DFT relaxed all but the 28 held atoms of the slab's 126 (Al₄₂O₄₂F₄₂), in a periodic cell of 12.58 by 12.58 Å at 120° (1.37 nm²) that is 25 Å high.", "dft": "Plane-wave PAW DFT, with a cutoff of 570 eV (around which the plane waves fade out), the Γ point alone, Gaussian smearing of 0.02 eV and a dipole correction. Each gas is one molecule in a box, at the same cutoff. Structures were converged on r²SCAN+rVV10's own forces, to 0.03 eV/Å unless a doubt says otherwise, by our optimiser, in which a learned potential only chooses the next point. Each energy is then a single point with a search for lower electronic states, magnetic ones included. The values in HSE06-D3(BJ), rev-vdW-DF2, RPBE and ωB97M-V are such single points on r²SCAN+rVV10's structures, and not those methods' own minima or saddles. RPBE has no dispersion term, so can put a state that dispersion binds, as it does a large adsorbed molecule, far too high.", "search": "Paths were searched with the potential PET-MAD (PET-MAD-S 1.6, learned from r²SCAN without spin), with D3(BJ) added. From 16 choices of reacting atoms it relaxed 205 poses with the bonds half made, tried to climb from 37 of them to saddles, and drove the bonds from 20 other starts, and found 33 paths, repeats included. The choices were of these sorts: Si goes to a bridging F of the same Al atom; Si goes to a bridging F that isn't bonded to that Al atom. 3 of the lowest paths were then tried in DFT. The record gives one that runs downhill from the gas if there is one, and otherwise the lowest, preferring those without side reactions. Each saddle has a negative curvature in DFT, and was followed down on both sides. A lower path, or another reaction altogether, may exist. Any barrier between the gas and the path's start wasn't searched for in DFT. Where a path's products lie above its saddle, it was ranked mostly by their energy in the potential. The potential also searched for deeper bound states, from about 30 starts in which the ligand had already passed. By the potential, none was deep enough for its rise to the products to exceed the path's largest.", "zero_point_terms": "They are harmonic, from the vibrations of 15 atoms at and around the reacting bonds, with all the others held. None is given for a value whose free molecule isn't wholly among those atoms.", "warnings": "The optimiser's points go through the program's interface for dynamics, which can warn of a trajectory's energy whenever the search jumps to an unrelated structure. A real change of electronic state at a given structure shows against its single point, and is then listed as a doubt."}, "known_errors": ["This sort missed our check against the temperatures at which chlorosilanes begin to exchange Cl for F on fluoride powders, which tests only an order. Over 14 cases, the path's highest point over the free reagent in r²SCAN+rVV10 put 16 of 22 like pairs (73%) in the measured order, where the mark was 75% and chance gives 50%. No other reagent or sort of surface was tested. Si(CH₃)₄, which doesn't react, lay above SiCl₄ on 5 of the 5 fluorides that have both values, where the mark was 5 of 6. No single step's measured barrier was found.", "A search with twice the effort and another seed led DFT to a highest saddle or a product over 0.1 eV lower in 8 of 28 repeated cases (by up to 1.19 eV), and to another sort of outcome in 3. On bare oxides alone, it found a lower one in 4 of 7. A finer k-mesh changed 14 cases' energies by 0.003 eV on average (0.4% of their mean size), and by at most 0.01.", "Molecules and crystals passed our check of the changes between like cases, against measured or tabulated enthalpies, which include the vibrations that these energies lack. r²SCAN+rVV10's mean errors, with their shares of the enthalpies' mean size, were 0.17 eV (5%) for 19 sublimations of halides, 0.10 eV (9%) for 13 gaseous dimers and adducts, 0.31 eV (33%) for 9 gas reactions that each exchange two to four F for Cl (half of it from InF₃ alone) and 0.33 eV (35%) for 4 reactions that form gaseous acetylacetonates. In the first two groups its values mostly lie above the enthalpies. On r²SCAN+rVV10's structures the four shares were 4, 8, 50 and 52% in HSE06-D3(BJ); 11, 10, 39 and 46% in rev-vdW-DF2; 43, 42, 41 and 53% in RPBE; 4, 5, 35 and 24% in ωB97M-V.", "Energies are electronic ones, extrapolated to no smearing, with no zero-point, thermal or entropy terms and no spin–orbit coupling. They hold for this slab and coverage, and the slab's size wasn't varied for this case."], "doubts": ["Its metal atoms are sixfold, under a closed layer of bridging F, so it's probably far less reactive than a rough fluorinated surface.", "Some of these results are doubtful; see the notes after them."], "reacting_bonds": {"site_and_mechanism": "Si goes to a bridging F of the same Al atom", "bonds_to_form": ["N140–Al104", "Si127–F120"], "bonds_to_break": ["Si127–N140"], "bonds_free_to_break_or_stay": ["F120–Al104"]}, "outcome": "One saddle was found on the path. The step's largest rise is from the adsorbed complex to the products apart.", "values": [{"quantity": "barrier", "definition": "The energy of the saddle less that of the adsorbed complex. The path itself starts 0.49 eV above the latter, and no barrier between those two was calculated.", "eV": {"r²SCAN+rVV10": 2.54, "HSE06-D3(BJ)": 2.59, "rev-vdW-DF2": 2.21, "RPBE": 1.96, "ωB97M-V": 2.47}, "agreement": "The slab's 4 methods with dispersion span 0.38 eV, or 15% of r²SCAN+rVV10's value.", "zero_point_term_to_add_eV": {"r²SCAN+rVV10": -0.03}}, {"quantity": "saddle's energy from the gas", "definition": "The energy of the saddle less that of the reactants apart. It's negative where the saddle lies below the gas's level.", "eV": {"r²SCAN+rVV10": 2.05, "HSE06-D3(BJ)": 2.0, "rev-vdW-DF2": 1.79, "RPBE": 2.28, "ωB97M-V": 1.93}, "agreement": "The slab's 4 methods with dispersion agree on the sign, and span 0.26 eV, or 13% of r²SCAN+rVV10's value. RPBE, without dispersion, has the same sign as r²SCAN+rVV10."}, {"quantity": "reverse barrier", "definition": "The energy of the saddle less that of the path's end.", "eV": {"r²SCAN+rVV10": 0.5, "HSE06-D3(BJ)": 0.54, "rev-vdW-DF2": 0.46, "RPBE": 0.58, "ωB97M-V": 0.53}, "agreement": "The slab's 4 methods with dispersion span 0.08 eV, or 16% of r²SCAN+rVV10's value.", "zero_point_term_to_add_eV": {"r²SCAN+rVV10": -0.02}}, {"quantity": "largest rise", "definition": "Each method's own largest rise from one state to a later one, between the reactants and the products, among the states that it calculated. In r²SCAN+rVV10 it's from the adsorbed complex to the products apart.", "eV": {"r²SCAN+rVV10": 2.93, "HSE06-D3(BJ)": 2.93, "rev-vdW-DF2": 2.51, "RPBE": 2.28, "ωB97M-V": 2.87}, "agreement": "The slab's 4 methods with dispersion span 0.42 eV, or 14% of r²SCAN+rVV10's value."}, {"quantity": "adsorption energy", "definition": "The energy of the adsorbed complex less that of the reactants apart. It's negative where the gas binds, before it reacts. Only places near the reacting sites were searched.", "eV": {"r²SCAN+rVV10": -0.49, "HSE06-D3(BJ)": -0.59, "rev-vdW-DF2": -0.42, "RPBE": 0.32, "ωB97M-V": -0.54}, "agreement": "The slab's 4 methods with dispersion agree on the sign, and span 0.17 eV, or 35% of r²SCAN+rVV10's value. RPBE, without dispersion, has the opposite sign to r²SCAN+rVV10."}, {"quantity": "reaction energy", "definition": "The energy of the products apart less that of the reactants apart. It's negative where the step releases energy. The surface after was relaxed from this path's end, and may not be in its lowest form.", "eV": {"r²SCAN+rVV10": 2.44, "HSE06-D3(BJ)": 2.34, "rev-vdW-DF2": 2.09, "RPBE": 1.55, "ωB97M-V": 2.33}, "agreement": "The slab's 4 methods with dispersion agree on the sign, and span 0.35 eV, or 14% of r²SCAN+rVV10's value. RPBE, without dispersion, has the same sign as r²SCAN+rVV10."}, {"quantity": "reaction energy before anything leaves", "definition": "The energy of the path's end less that of the reactants apart.", "eV": {"r²SCAN+rVV10": 1.55, "HSE06-D3(BJ)": 1.46, "rev-vdW-DF2": 1.33, "RPBE": 1.69, "ωB97M-V": 1.41}, "agreement": "The slab's 4 methods with dispersion agree on the sign, and span 0.22 eV, or 14% of r²SCAN+rVV10's value. RPBE, without dispersion, has the same sign as r²SCAN+rVV10."}, {"quantity": "desorption energy of what leaves", "definition": "The energy of the products apart less that of the path's end. It includes the surface's relaxation afterwards, and no barrier to it was searched for.", "eV": {"r²SCAN+rVV10": 0.89, "HSE06-D3(BJ)": 0.88, "rev-vdW-DF2": 0.76, "RPBE": -0.14, "ωB97M-V": 0.92}, "agreement": "The slab's 4 methods with dispersion agree on the sign, and span 0.16 eV, or 18% of r²SCAN+rVV10's value. RPBE, without dispersion, has the opposite sign to r²SCAN+rVV10."}, {"quantity": "reaction energy once the surface has settled", "definition": "The same equation's energy, with the surface after in the lowest form that a separate search found for the ligand on that atom. It was relaxed by DFT, at a cutoff of 570 eV throughout, and no path to it was calculated. This record's doubts don't cover that form.", "eV": {"r²SCAN+rVV10": 0.89, "rev-vdW-DF2": 0.95, "RPBE": 1.57, "HSE06-D3(BJ)": 0.8, "ωB97M-V": 0.82}, "agreement": "The slab's 4 methods with dispersion agree on the sign, and span 0.15 eV, or 17% of r²SCAN+rVV10's value. RPBE, without dispersion, has the same sign as r²SCAN+rVV10."}], "notes": ["No rate is given, since the barrier or the vibrations that were calculated don't support one."], "states": {"about": "All of these are r²SCAN+rVV10's, unless a key names another method. An atom's number is its place in the cell, and a bonded neighbour is any atom within about 1.3 times the sum of the covalent radii, which at a saddle can be a mere contact. Energies count from the surface before the step, with any arriving gas far away. An imaginary wavenumber is from DFT's curvature along a direction that the optimiser's model gave, so its size is a lower limit. A slab's gap and edges are those of the whole thin slab at its k-points, surface states and underside included, so they aren't the material's own. Where a molecule has no bound empty level, its LUMO is a state of its box. The dipole is the whole cell's, and is positive where its positive end is on top.", "in_order": [{"state": "the surface before the step", "is": "a minimum", "lengths_Å": {"F120–Al104": 1.76}, "bonded_neighbours_Å": {"Al104": "F113 1.76, F116 1.76, F120 1.76, O79 1.92, O74 1.92, O73 1.92", "F120": "Al104 1.76, Al92 1.84"}, "bader_charges_e": {"Al104": 2.62, "F120": -0.89}, "gap_eV": {"r²SCAN+rVV10": 7.71, "HSE06-D3(BJ)": 8.7}, "band_edges_from_the_vacuum_eV": {"r²SCAN+rVV10": {"highest_filled": -9.32, "lowest_empty": -1.61}, "HSE06-D3(BJ)": {"highest_filled": -10.19, "lowest_empty": -1.5}}, "dipole_e_Å": -0.04}, {"state": "the arriving gas", "is": "a molecule of SiC₅H₁₅N", "lengths_Å": {"Si127–N140": 1.74}, "bonded_neighbours_Å": {"Si127": "N140 1.74, C136 1.87, C132 1.87, C128 1.88", "N140": "C142 1.45, C141 1.45, Si127 1.74"}, "bader_charges_e": {"Si127": 3.02, "N140": -1.51}, "homo_lumo_gap_eV": {"r²SCAN+rVV10": 4.76, "HSE06-D3(BJ)": 5.12}}, {"state": "the adsorbed complex", "is": "a minimum off the path, the lowest that was found with the gas whole, which may lie at another site", "energy_eV": -0.49, "lengths_Å": {"Si127–N140": 1.75, "H129–F121": 2.52, "H146–F113": 2.54}, "bonded_neighbours_Å": {"F113": "Al104 1.75, Al95 1.84", "F121": "Al101 1.76, Al97 1.84", "Si127": "N140 1.75, C128 1.87, C132 1.87, C136 1.88", "H129": "C128 1.09", "N140": "C142 1.46, C141 1.46, Si127 1.75", "H146": "C142 1.09"}, "bader_charges_e": {"F113": -0.89, "F121": -0.89, "Si127": 3.01, "H129": 0.02, "N140": -1.49, "H146": 0.0, "sum over the atoms from the gas": 0.04}, "gap_eV": {"r²SCAN+rVV10": 3.62, "HSE06-D3(BJ)": 4.41}, "dipole_e_Å": 0.03}, {"state": "the path's start", "is": "a minimum", "energy_eV": 0.0, "lengths_Å": {"N140–Al104": 1.94, "Si127–F120": 3.55, "Si127–N140": 1.86, "F120–Al104": 1.68}, "other_bonds_since_the_reactants": "O73–Al104, O74–Al104 and O79–Al104 parted"}, {"state": "the saddle", "is": "a saddle", "energy_eV": 2.05, "lengths_Å": {"N140–Al104": 1.81, "Si127–F120": 1.94, "Si127–N140": 2.41, "F120–Al104": 1.75}, "angles_deg": {"Si127–N140–Al104": 87, "F120–Al104–N140": 90, "N140–Si127–F120": 70, "Al104–F120–Si127": 106}, "imaginary_wavenumber_per_cm": 146, "bonded_neighbours_Å": {"Al104": "F113 1.68, F116 1.69, F120 1.75, N140 1.81", "F120": "Al104 1.75, Si127 1.94", "Si127": "C132 1.86, C136 1.87, C128 1.87, F120 1.94", "N140": "C141 1.47, C142 1.48, Al104 1.81"}, "bader_charges_e": {"Al104": 2.6, "F120": -0.9, "Si127": 2.92, "N140": -1.47}, "gap_eV": {"r²SCAN+rVV10": 5.43, "HSE06-D3(BJ)": 6.15}, "dipole_e_Å": 1.48, "other_bonds_since_the_reactants": "O73–Al104, O74–Al104, O79–Al104 and Al92–F120 parted"}, {"state": "the path's end", "is": "a minimum", "energy_eV": 1.55, "lengths_Å": {"N140–Al104": 1.77, "Si127–F120": 1.71, "Si127–N140": 3.51, "F120–Al104": 1.91}, "bonded_neighbours_Å": {"Al104": "F113 1.70, F116 1.73, F120 1.91, F122 2.10, N140 1.77", "F120": "Si127 1.71, Al104 1.91", "Si127": "F120 1.71, C136 1.84, C132 1.84, C128 1.85", "N140": "C141 1.45, C142 1.45, Al104 1.77"}, "bader_charges_e": {"Al104": 2.6, "F120": -0.91, "Si127": 3.03, "N140": -1.5}, "gap_eV": {"r²SCAN+rVV10": 4.48, "HSE06-D3(BJ)": 5.07}, "dipole_e_Å": 1.37, "other_bonds_since_the_reactants": "Al104–F122 formed, and O73–Al104, O74–Al104, O79–Al104 and Al92–F120 parted"}, {"state": "the surface after the step", "is": "a minimum", "lengths_Å": {"N140–Al104": 1.74}, "bonded_neighbours_Å": {"Al104": "F113 1.70, F116 1.73, F122 1.81, N140 1.74", "N140": "C142 1.45, C141 1.45, Al104 1.74"}, "bader_charges_e": {"Al104": 2.59, "N140": -1.55}, "gap_eV": {"r²SCAN+rVV10": 4.49, "HSE06-D3(BJ)": 5.33}, "band_edges_from_the_vacuum_eV": {"r²SCAN+rVV10": {"highest_filled": -5.67, "lowest_empty": -1.18}, "HSE06-D3(BJ)": {"highest_filled": -6.37, "lowest_empty": -1.04}}, "dipole_e_Å": 0.73, "other_bonds_since_the_reactants": "Al104–F122 formed, and O73–Al104, O74–Al104, O79–Al104 and Al96–F122 parted"}, {"state": "the leaving gas", "is": "a molecule of SiC₃H₉F", "lengths_Å": {"Si127–F120": 1.61}, "bonded_neighbours_Å": {"F120": "Si127 1.61", "Si127": "F120 1.61, C128 1.86, C132 1.86, C136 1.86"}, "bader_charges_e": {"F120": -0.88, "Si127": 3.06}, "homo_lumo_gap_eV": {"r²SCAN+rVV10": 7.3, "HSE06-D3(BJ)": 7.62}}]}, "structures": {"about": "Positions in Å of the reacting groups and the atoms that hold them, with the vacuum along +z. The minima and saddles are r²SCAN+rVV10's. The slab is periodic in its plane, so two bonded atoms may be printed a cell apart.", "the path's start": "Al92 -1.78 2.04 11.06; Al104 0.01 0.00 12.70; F113 1.61 -0.41 12.35; F116 -1.14 -1.19 12.41; F120 -0.46 1.59 12.41; F122 0.40 -3.18 12.32; Si127 -1.33 0.36 15.62; C128 -0.94 -0.03 17.40; H129 -1.79 0.32 18.00; H130 -0.84 -1.11 17.59; H131 -0.05 0.47 17.79; C132 -2.71 -0.71 15.02; H133 -2.46 -1.77 14.98; H134 -3.56 -0.59 15.70; H135 -3.06 -0.42 14.03; C136 -1.68 2.17 15.43; H137 -2.64 2.38 15.93; H138 -0.93 2.80 15.90; H139 -1.79 2.48 14.39; N140 0.19 -0.03 14.63; C141 0.67 -1.41 14.99; C142 1.27 0.95 14.97; H143 -0.11 -2.14 14.78; H144 0.94 -1.45 16.04; H145 1.54 -1.66 14.39; H146 1.01 1.94 14.61; H147 1.42 0.98 16.06; H148 2.21 0.64 14.50", "the saddle": "Al92 -1.83 2.04 10.95; Al104 0.20 -0.69 13.27; F113 1.61 -0.45 12.41; F116 -1.14 -1.16 12.35; F120 -0.25 0.89 13.85; F122 0.41 -3.12 12.33; Si127 -1.00 0.64 15.61; C128 -0.24 0.39 17.30; H129 -0.87 0.95 18.01; H130 -0.19 -0.65 17.62; H131 0.76 0.83 17.37; C132 -2.59 -0.27 15.29; H133 -2.68 -1.17 15.89; H134 -3.41 0.40 15.54; H135 -2.72 -0.54 14.24; C136 -1.30 2.48 15.56; H137 -1.84 2.79 16.46; H138 -0.37 3.05 15.53; H139 -1.89 2.77 14.69; N140 0.30 -1.29 14.98; C141 -0.31 -2.56 15.36; C142 1.68 -1.21 15.49; H143 -1.26 -2.72 14.84; H144 -0.50 -2.59 16.44; H145 0.35 -3.40 15.11; H146 2.13 -0.24 15.25; H147 1.70 -1.33 16.58; H148 2.31 -1.99 15.05", "the path's end": "Al92 -1.82 2.03 10.95; Al104 0.45 -1.27 13.38; F113 1.60 -0.46 12.43; F116 -1.00 -1.23 12.45; F120 -0.10 0.36 14.19; F122 0.47 -3.09 12.32; Si127 -1.18 0.62 15.50; C128 -0.17 0.37 17.02; H129 -0.74 0.71 17.89; H130 0.09 -0.68 17.16; H131 0.75 0.95 16.99; C132 -2.50 -0.64 15.25; H133 -2.12 -1.66 15.35; H134 -3.29 -0.50 16.00; H135 -2.97 -0.54 14.26; C136 -1.73 2.37 15.30; H137 -2.24 2.69 16.21; H138 -0.88 3.04 15.14; H139 -2.42 2.49 14.46; N140 0.93 -2.10 14.87; C141 0.61 -3.48 15.20; C142 2.15 -1.67 15.54; H143 -0.31 -3.80 14.69; H144 0.44 -3.59 16.28; H145 1.41 -4.18 14.92; H146 2.40 -0.64 15.28; H147 2.05 -1.72 16.63; H148 3.01 -2.29 15.26"}, "notes_on_the_results": {"doubts": ["The path's start lies 0.49 eV above the adsorbed complex. No path up to it was converged, so a higher saddle may lie there.", "By the surface after the step, Al104 has lost 3 further bonds and risen 1.8 Å. So this path also pulls that atom from its site, and says little about the step at a more open one.", "This path leaves the surface 1.55 eV above its lowest form, so its reaction energy, and any rise to its products, overstate what the exchange has to cost."]}, "run_times": ["search for a molecule's low forms with the learned potential OrbMol-v2, 2 runs (14 to 22 atoms): 22 to 108 s each on 8 vCPUs (AMD EPYC).", "search for the step's paths with the learned potential PET-MAD and D3(BJ) (148 atoms): 7,141 s on 16 vCPUs (AMD EPYC).", "r²SCAN+rVV10 relaxation, with the learned potential PET-MAD choosing the steps, 5 runs (126 to 148 atoms): 31 to 248 s each on 16 vCPUs (AMD EPYC, Intel Xeon).", "r²SCAN+rVV10 single point, with a search for lower electronic states, 8 runs (126 to 148 atoms): 44 to 200 s each on 16 vCPUs (AMD EPYC, AMD EPYC 9755, Intel Xeon).", "r²SCAN+rVV10 relaxation of a molecule in the DFT code, with the learned potential PET-MAD choosing the steps, 3 runs (14 to 22 atoms): 24 to 84 s each on 8 vCPUs (AMD EPYC, Intel Xeon).", "r²SCAN+rVV10 single point of a molecule in the DFT code, with a search for lower electronic states, 5 runs (14 to 22 atoms): 28 to 99 s each on 8 vCPUs (AMD EPYC, Intel Xeon).", "r²SCAN+rVV10 search for saddles and their ends in the DFT code, with the learned potential PET-MAD choosing the steps (148 atoms): 1,423 s on 16 vCPUs (Intel Xeon).", "rev-vdW-DF2 single point of a molecule in the DFT code, with a search for lower electronic states, 4 runs (14 to 22 atoms): 25 to 68 s each on 8 vCPUs (AMD EPYC, Intel Xeon).", "RPBE single point of a molecule in the DFT code, with a search for lower electronic states, 4 runs (14 to 22 atoms): 15 to 38 s each on 8 vCPUs (AMD EPYC, Intel Xeon).", "HSE06-D3(BJ) single point of a molecule in the DFT code, with a search for lower electronic states, 2 runs (22 atoms): 17 to 21 s each on one H200.", "ωB97M-V single point of a molecule in the DFT code, with a search for lower electronic states, 3 runs (14 to 22 atoms): 18 to 19 s each on one H200.", "HSE06-D3(BJ) single point of a molecule in the DFT code, with a search for lower electronic states, 2 runs (14 atoms): 37 to 38 s each on 8 vCPUs (AMD EPYC, Intel Xeon).", "ωB97M-V single point of a molecule in the DFT code, with a search for lower electronic states (14 atoms): 117 s on 8 vCPUs (Intel Xeon).", "rev-vdW-DF2 single point, with a search for lower electronic states, 2 runs (126 to 134 atoms): 33 to 80 s each on 16 vCPUs (AMD EPYC, AMD EPYC 9755).", "RPBE single point, with a search for lower electronic states, 2 runs (126 to 134 atoms): 27 to 39 s each on 16 vCPUs (AMD EPYC).", "HSE06-D3(BJ) single point, with a search for lower electronic states (126 atoms): 12 s on one H200.", "ωB97M-V single point, with a search for lower electronic states (126 atoms): 25 s on one H200.", "rev-vdW-DF2 single points on 4 structures in the DFT code, with a search for lower electronic states (148 atoms): 228 s on 16 vCPUs (Intel Xeon).", "RPBE single points on 4 structures in the DFT code, with a search for lower electronic states (148 atoms): 149 s on 16 vCPUs (AMD EPYC).", "HSE06-D3(BJ) single points on 4 structures in the DFT code, with a search for lower electronic states (148 atoms): 1,580 s on 16 vCPUs (AMD EPYC).", "ωB97M-V single points on 4 structures in the DFT code, with a search for lower electronic states (148 atoms): 2,400 s on 16 vCPUs (AMD EPYC).", "r²SCAN+rVV10 force constants by finite differences in the DFT code, 5 runs (126 to 148 atoms): 499 to 1,844 s each on 16 vCPUs (AMD EPYC, Intel Xeon).", "r²SCAN+rVV10 force constants by finite differences in the DFT code, 2 runs (14 to 22 atoms): 183 to 302 s each on 8 vCPUs (AMD EPYC, Intel Xeon).", "search for bound states with the learned potential PET-MAD and D3(BJ) (148 atoms): 334 s on 16 vCPUs (Intel Xeon).", "search for low forms with the learned potential PET-MAD and D3(BJ) (134 atoms): 1,647 s on 16 vCPUs (AMD EPYC).", "HSE06-D3(BJ) single point, with a search for lower electronic states (134 atoms): 590 s on 16 vCPUs (AMD EPYC 9755).", "ωB97M-V single point, with a search for lower electronic states (134 atoms): 1,278 s on 16 vCPUs (Intel Xeon).", "r²SCAN+rVV10 relaxation of a molecule in the DFT code, with the learned potential OrbMol-v2 choosing the steps, 2 runs (14 to 22 atoms): 19 to 61 s each on 16 vCPUs (AMD EPYC).", "a run of the DFT code that needed more memory (14 atoms): 55 s on 8 vCPUs (AMD EPYC)."]}